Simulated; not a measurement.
{"formula": "TbAu3Al7", "space_group": "R-3c", "property": "relaxed structure and formation energy", "method": {"name": "r²SCAN", "program": "our DFT code", "known_error": "On compounds of trivalent lanthanides with 4f in the core in our tests, it missed measured volumes by 1.5% and five formation enthalpies by 0.1 eV per atom on average. Its competing phases and elements may have used one too. Put on one zero, their energies agreed within 0.13 meV per atom in nine of ten, but about one magnetic run in fifty ended in another state."}, "notes": ["A learned potential took the relaxation's first steps, and DFT finished it. No distortion of lower symmetry was looked for, except any that an order of spins or orbitals brings, so the crystal may be unstable against one.", "The values with spin–orbit coupling rest on a further run, with no atom moved. All the others leave it out. The coupling's change in the states at the Fermi level is from a coarse mesh of k-points, which in our tests left it up to 0.06 per eV per atom off.", "The hull is built from a list of measured and predicted phases of these elements, in the same method. Most of those were relaxed by a learned potential and then loosely by DFT, which in a few left the potential's cell as it was.", "The states at the Fermi level are averaged over about 0.1 eV.", "A label such as Al1 counts that element's sites, in the structure's order.", "The formation energy is relative to hcp Tb (taken without spin, though weak 5d moments would lower it by about 20 meV per atom), fcc Au and fcc Al.", "Our list of phases has no other structure of this formula, so none was compared.", "Tb is calculated as trivalent, with its 4f electrons held in the core, so their moment and levels are left out. Its PAW file is pslibrary's, regenerated with an added f projector that was set by agreement with VASP.", "Holding 4f in the core leaves false steps in formation energy from one lanthanide to the next. The energy above the hull mostly cancels these steps. A frozen 4f shell overstates the lanthanides' contraction. In our r²SCAN tests against measured cells, insulators' volumes were typically 2% too large with Pr or Nd and 1 to 2% too small with Dy to Tm, against 0.5% too large with Y, La or Lu.", "Its values with spin–orbit coupling are our DFT code's without it, plus the changes that VASP finds in r²SCAN, since our DFT code can't add it with our PAW files that hold 4f electrons in the core."], "values": {"formation_energy_eV_per_atom": -0.568, "energy_above_hull_meV_per_atom": 0, "band_gap_eV": 0.0, "states_at_fermi_level_per_eV_per_atom": 0.18, "unenhanced_sommerfeld_coefficient_mJ_per_K2_per_mol_of_atoms": 0.42, "density_g_per_cm3": 7.94, "volume_Å3_per_atom": 17.85, "magnetic_order_without_4f_moments": "none", "formation_energy_with_spin_orbit_eV_per_atom": -0.57, "band_gap_with_spin_orbit_eV": 0.0, "states_at_fermi_level_with_spin_orbit_per_eV_per_atom": 0.18, "dimensions_of_bonding": 3, "is_polar": false, "nearest_neighbours_Å": {"Au–Al": 2.57, "Tb–Au": 3.23}, "neighbours": {"Tb": "6 Au at 3.23 Å and 12 Al (6 at 3.30 and 6 at 3.36 Å)", "Au": "7 Al at 2.57 to 2.66 Å and 2 Tb at 3.23 Å", "Al1": "3 Au at 2.62 Å and 6 Al at 2.86 Å", "Al2": "3 Au (1 at 2.57, 1 at 2.59 and 1 at 2.66 Å), 5 Al (2 at 2.79, 1 at 2.86 and 2 at 2.88 Å) and 2 Tb at 3.30 and 3.36 Å"}, "lowest_mixture_of_other_formulas": [{"formula": "AuAl2", "space_group": "Fm-3m", "share_of_atoms": 0.545, "formation_energy_eV_per_atom": -0.483, "structure_is_from": "the Materials Project"}, {"formula": "TbAuAl3", "space_group": "I4mm", "share_of_atoms": 0.455, "formation_energy_eV_per_atom": -0.663, "structure_is_by_analogy": true}], "energy_above_that_mixture_meV_per_atom": -3}, "measured": ["Measured at an unlisted temperature: a = 8.033 Å and c = 20.965 Å (Latturner et al., Journal of Solid State Chemistry 170, 48, 2003; COD 1534411). The relaxed volume is 0.6% larger. In the measured cell, the relaxed fractional coordinates put every atom within 0.02 Å of its measured place.", "Measured: volume 17.75 Å³/atom (diffraction)."], "structure": {"cell": {"a": 8.056, "c": 20.961}, "sites": [["Tb", "6b", 0, 0, 0], ["Au", "18e", 0.3248, 0, 0.25], ["Al", "6a", 0, 0, 0.25], ["Al", "36f", 0.0101, 0.205, 0.1371]], "relaxed_in": "r²SCAN", "before_relaxation": {"source": "a measured one from the Crystallography Open Database", "space_group": "R-3c", "cell": {"a": 8.033, "c": 20.965}, "sites": [["Tb", "6b", 0, 0, 0], ["Au", "18e", 0.3246, 0, 0.25], ["Al", "6a", 0, 0, 0.25], ["Al", "36f", 0.0105, 0.2074, 0.137]]}}, "notes_on_the_results": {"notes": ["The relaxed crystal is itself among the listed phases, one from the Materials Project, and the Materials Project or the COD lists a sample in its space group.", "No lower state came from starting with parallel spins."]}, "run_times": {"relaxation_and_ground_state": ["The learned potential PET-OMat, first guess at the structure, which DFT may not use (22 atoms): 15 s on 4 vCPUs (AMD EPYC).", "Our DFT code, r²SCAN single point, 2 runs (22 atoms): 17 s (108 k-points, light settings) and 28 s (3×3×3 k-mesh, spin-polarised) on 4 vCPUs (AMD EPYC).", "Our DFT code, r²SCAN single point, 3 runs (22 atoms): from 13 s to 15 s (both of those: 108 k-points, spin-polarised, light settings) on 16 vCPUs (AMD EPYC), summing to 42 s.", "Our DFT code, r²SCAN relaxation (22 atoms, 100 k-points, 4 steps): 13 s on 16 vCPUs (AMD EPYC).", "Our DFT code, r²SCAN single point with band energies (22 atoms, 5×5×5 k-mesh, bands at 65 k-points): 17 s on 16 vCPUs (AMD EPYC)."]}}